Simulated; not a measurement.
{"formula": "Yb2Cu2Al", "space_group": "Immm", "property": "electric field gradients and quadrupole couplings", "method": {"name": "r²SCAN", "program": "dft", "known_error": "In our tests on 74 crystals, 83 quadrupole couplings of various elements lay typically 10% from the measured ones, and within 25% four times in five, though small ones can be far off."}, "notes": ["The gradients are for atoms at rest. Vzz is the tensor's principal value of largest size. A coupling is the size of eQVzz/h, for the isotope's tabulated quadrupole moment Q (Stone, IAEA, INDC(NDS)-0833, 2021).", "Spin–orbit coupling is left out, which can move the gradients at and beside Yb. In our tests it moved some heavy elements' by next to nothing, and Bi's in Bi₂Se₃ by over half.", "The remaining notes are on the crystal's structure and ground state.", "r²SCAN binds trivalent Yb too weakly, by about 0.6 eV for each Yb atom beyond its usual error, and divalent YbCl₂ by 0.4, in our tests against measurement. It also puts Yb's filled 4f levels too high, which narrows the gap of a compound of divalent Yb or closes it."], "caution": "Some of these results are doubtful; see the notes after them.", "structure": {"cell": {"a": 4.219, "b": 5.43, "c": 8.583}, "sites": [["Yb", "4i", 0, 0, 0.299], ["Cu", "4g", 0, 0.2673, 0], ["Al", "2b", 0, 0.5, 0.5]], "relaxed_in": "r²SCAN", "starting_structure": "a calculated one from the Alexandria database"}, "values": {"sites": {"Yb": {"Vzz_1e21_V_per_m2": null}, "Cu": {"Vzz_1e21_V_per_m2": 5.46, "asymmetry": 0.0, "Vzz_axis": "along c", "isotope": "63Cu", "quadrupole_coupling_size_MHz": 29.1, "highest_NQR_line_MHz": 14.5}, "Al": {"Vzz_1e21_V_per_m2": 1.22, "asymmetry": 0.21, "isotope": "27Al", "quadrupole_coupling_size_MHz": 4.34, "highest_NQR_line_MHz": 1.29}}}, "ground_state": {"method": "r²SCAN", "program": "dft", "energy_above_hull_meV_per_atom": 0, "magnetic_order": "none"}, "notes_on_the_results": {"notes": ["In 10²¹ V/m², Vzz comes out as +5.75 (asymmetry 0.07) at Yb. That isn't given as a value, since the f shell may be partly filled, and this calculation can't be relied on for which of its orbitals are filled.", "By Löwdin's projections, Cu's d orbitals hold 9.72 electrons, and dxy + dx²−y² − (dxz + dyz)/2 − dz² is −0.01, with z along the axis of Vzz. These counts move charge from anions to cations, so they compare only between sites with like neighbours, and to about 0.03 electron. A positive imbalance makes Vzz more positive, but uneven p orbitals, which aren't counted, often outweigh it.", "At Al, a coarser mesh of k-points may change the gradient by up to a quarter, or by 0.04 × 10²¹ V/m² where it is small.", "The remaining notes are on the crystal's structure and ground state.", "Spin–orbit coupling takes the ground state's density of states at the Fermi level from 0.85 to 1.90 per eV per atom. So large a change may come from a sharp peak, and is then unreliable."]}, "run_times": {"this_property": ["r²SCAN single point with electric field gradients (5 atoms, 4,000 k-points): 31 s on 16 vCPUs (Intel Xeon).", "r²SCAN single point with electric field gradients (5 atoms, 1,920 k-points): 26 s on 4 vCPUs (AMD EPYC).", "r²SCAN single point (5 atoms, 864 k-points): 16 s on 4 vCPUs (AMD EPYC).", "Together these used 11 vCPU-minutes."]}}